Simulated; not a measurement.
{"formula": "CaRhPtGe2", "space_group": "I-4m2", "property": "relaxed structure and formation energy", "method": {"name": "r²SCAN", "program": "our DFT code", "known_error": "On alloys and other crystals with few anions or none in our tests, it missed measured formation enthalpies by 0.05 eV per atom and volumes by 1.5% on average. Its competing phases and elements may have used any of our builds. Put on one zero, their energies agreed within 0.13 meV per atom in nine of ten, but about one magnetic run in fifty ended in another state."}, "notes": ["A learned potential took the relaxation's first steps, and DFT finished it. No distortion of lower symmetry was looked for, except any that an order of spins or orbitals brings, so the crystal may be unstable against one.", "The values with spin–orbit coupling rest on a further run, with no atom moved. All the others leave it out. In our tests on six compounds, our DFT code and VASP differed by 0.01 eV per atom on average in the coupling's effect on the formation energy.", "The hull is built from a list of measured and predicted phases of these elements, in the same method. Most of those were relaxed by a learned potential and then loosely by DFT, which in a few left the potential's cell as it was.", "In our tests the cohesive energies of 22 transition metals missed by 0.4 eV per atom on average, and a compound carries its elements' errors in proportion.", "The states at the Fermi level are averaged over about 0.1 eV.", "The formation energy is relative to fcc Ca, fcc Rh, fcc Pt and diamond Ge.", "Our list of phases has no other structure of this formula, so none was compared."], "values": {"formation_energy_eV_per_atom": -0.821, "energy_above_hull_meV_per_atom": 36, "cohesive_energy_eV_per_atom": 5.01, "band_gap_eV": 0.0, "states_at_fermi_level_per_eV_per_atom": 0.51, "unenhanced_sommerfeld_coefficient_mJ_per_K2_per_mol_of_atoms": 1.19, "density_g_per_cm3": 8.86, "volume_Å3_per_atom": 18.11, "magnetic_order": "none", "formation_energy_with_spin_orbit_eV_per_atom": -0.811, "band_gap_with_spin_orbit_eV": 0.0, "states_at_fermi_level_with_spin_orbit_per_eV_per_atom": 0.48, "dimensions_of_bonding": 3, "is_polar": false, "nearest_neighbours_Å": {"Pt–Ge": 2.48, "Rh–Ge": 2.48, "Ca–Ge": 3.2}, "neighbours": {"Ca": "8 Ge at 3.20 Å, 4 Rh at 3.35 Å and 4 Pt at 3.35 Å", "Rh": "4 Ge at 2.48 Å, 4 Pt at 2.93 Å and 4 Ca at 3.35 Å", "Pt": "4 Ge at 2.48 Å, 4 Rh at 2.93 Å and 4 Ca at 3.35 Å", "Ge": "2 Rh at 2.48 Å, 2 Pt at 2.48 Å, 1 Ge at 2.56 Å and 4 Ca at 3.20 Å"}, "lowest_mixture_of_other_formulas": [{"formula": "CaPt2Ge2", "space_group": "P2_1/c", "share_of_atoms": 0.5, "formation_energy_eV_per_atom": -0.848, "structure_is_from": "OQMD"}, {"formula": "CaRh2Ge2", "space_group": "I4/mmm", "share_of_atoms": 0.5, "formation_energy_eV_per_atom": -0.867, "structure_is_from": "the Materials Project"}], "energy_above_that_mixture_meV_per_atom": 36}, "structure": {"cell": {"a": 4.142, "c": 10.557}, "sites": [["Ca", "2a", 0, 0, 0], ["Rh", "2c", 0, 0.5, 0.25], ["Pt", "2d", 0, 0.5, 0.75], ["Ge", "4e", 0, 0, 0.379]], "relaxed_in": "r²SCAN", "before_relaxation": {"source": "a calculated one from the Alexandria database", "space_group": "I-4m2", "cell": {"a": 4.179, "c": 10.626}, "sites": [["Ca", "2a", 0, 0, 0], ["Rh", "2c", 0, 0.5, 0.25], ["Pt", "2d", 0, 0.5, 0.75], ["Ge", "4e", 0, 0, 0.3796]]}}, "notes_on_the_results": {"notes": ["No lower state came from starting with parallel or opposed spins."]}, "run_times": {"relaxation_and_ground_state": ["The learned potential PET-MAD, first guess at the structure, which DFT may not use (5 atoms): 12 s on 4 vCPUs (AMD EPYC).", "Our DFT code, r²SCAN single point, 10 runs: from 7 s (5 atoms, 576 k-points, light settings) to 27 s (10 atoms, 200 k-points, spin-polarised, light settings) on 4 vCPUs (AMD EPYC), summing to 2.1 min.", "Our DFT code, r²SCAN single point (10 atoms, 288 k-points, spin-polarised, light settings): 18 s on 16 vCPUs (AMD EPYC).", "Our DFT code, r²SCAN relaxation, 2 runs (5 atoms, 5 steps): 11 s (400 k-points) and 24 s (972 k-points) on 4 vCPUs (AMD EPYC).", "Our DFT code, r²SCAN single point with band energies (5 atoms, 512 k-points, bands at 210 k-points): 21 s on 4 vCPUs (AMD EPYC).", "Our DFT code, r²SCAN single point with density of states (5 atoms, 243 k-points, 1,944-point k-mesh for the density of states): 18 s on 4 vCPUs (AMD EPYC).", "Our DFT code, r²SCAN+SOC single point with density of states (5 atoms, 243 k-points, 1,944-point k-mesh for the density of states): 18 s on 16 vCPUs (AMD EPYC).", "Together these used 24 vCPU-minutes."]}}